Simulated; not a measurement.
{"formula": "VPdAu6", "space_group": "P4/mmm", "property": "magnetocrystalline anisotropy and orbital moments", "method": {"name": "r²SCAN with spin–orbit coupling, in the projected form, by second variation, summed by tetrahedra", "program": "dft", "known_error": "On 20 ferromagnetic metals in our tests, given their measured structures and orders, it had the measured easy direction for 16 and the anisotropy constant within a factor of two for 10, but another order can reverse its sign. r²SCAN has no unique form for spins that can tilt. On 60 random magnets with small cells, in the DFT code but with smearing, older PAW data and coarser k-meshes, the spin–orbit part in its multicollinear form, which we trust less, differed from the projected form's by a median of 21%, and had the other sign for 6. In the projected form, second variation came within 10% of self-consistent runs for 56 of the 58 of those that had both."}, "notes": ["With so heavy an element, second variation can be a third off a self-consistent result.", "The anisotropy is for 0 K, and includes the dipolar energy. We haven't tested the orbital moments against measurements.", "An element's sites are numbered as they come in the structure.", "The remaining notes are on the crystal's structure and ground state.", "r²SCAN can give a metal moments that are too large, or that the real one lacks, and can choose the wrong order."], "caution": "The crystal's structure or ground state is in some doubt; see the notes after the results.", "structure": {"cell": {"a": 5.898, "c": 3.902}, "sites": [["V", "1a", 0, 0, 0], ["Pd", "1c", 0.5, 0.5, 0], ["Au", "2f", 0, 0.5, 0], ["Au", "4k", 0.2462, 0.2462, 0.5]], "relaxed_in": "r²SCAN", "starting_structure": "a calculated one from the Alexandria database"}, "values": {"anisotropy_constant_MJ_per_m3": 0.51, "anisotropy_energy_meV_per_magnetic_atom": 0.43, "easy_axis": "b", "hard_axis": "a", "direction_is_clear_of_the_k_point_error": true, "orbital_moments_μB": {"spins along b": {"V": 0.067, "Au1": -0.005}, "spins along c": {"V": 0.042, "Au1": 0.005}}}, "ground_state": {"method": "r²SCAN", "program": "dft", "energy_above_hull_meV_per_atom": 58, "magnetic_order": "antiferromagnetic"}, "notes_on_the_results": {"notes": ["In the calculated order, spins are opposed in all of the V–V pairs at 3.90 Å. The real crystal's pattern can be another.", "Spin–orbit coupling is added to the collinear state by second variation. In r²SCAN the spin moments within atomic spheres are V ±2.55; Au1 ±0.03 and 0.00 μB.", "The easiest direction is b. Spins along c cost 0.43 meV per magnetic atom more, and along a, the hardest, 1.31. The barrier between the first two is K = 0.51 MJ/m³, to within about 0.14 from the k-points and how they are summed. The order has less symmetry than the crystal, and this is for the domain whose spins are reversed by the shortest step along b and kept by that along a.", "In meV per magnetic atom, the energy along c less that along b is made of +0.181 from spin–orbit coupling in second variation with smearing, +0.236 from removing the smearing and +0.017 from the dipolar fields between the atoms (without a sample's shape). Half the change in each element's spin–orbit energy is V −0.309, Pd +0.392, Au +0.024. That splits what two elements cause together equally between them, and would add up to the first part if second order were exact. Here the shares add up to +0.107, which is far from it, so they are at best a rough guide to which element causes the anisotropy.", "Orbital moments are means over a site's atoms, projected on orthogonalised (Löwdin) atomic orbitals, in second variation, and positive where parallel to the atom's spin.", "The dipolar part is summed over the spin density of the run without spin–orbit coupling. It leaves out each atom's field on itself, taking an atom to be all the points that lie nearest to it.", "In its projected form, r²SCAN sees the spin density only along the direction that is being tested, so a tilt of the spins away from that direction has no exchange field.", "By the DFT code's own check, the state without spin–orbit coupling may be unstable. No lower one was sought, and it could have another anisotropy.", "The finest k-mesh has 5,832 points. The directions' energies are summed on it by tetrahedra, which have no smearing but converge more slowly with the k-mesh. The density, the spin and orbital moments and the elements' shares have a Gaussian smearing of 0.1 eV. The PAW data and the cutoff, of 462 eV, are the defaults of the DFT code.", "The remaining notes are on the crystal's structure and ground state.", "In its magnetic order, a distortion strains the crystal by up to 0.6%, which is averaged out in the structure that is given."]}, "run_times": {"this_property": ["r²SCAN single point (16 atoms, 216 k-points, spin-polarised): 76 s on 8 vCPUs (Intel Xeon).", "NumPy and SciPy, dipolar sum over the spin density: 12 s on 8 vCPUs (Intel Xeon).", "r²SCAN single point with force-theorem magnetic anisotropy, continued from the converged state, 2 runs (16 atoms, 216 k-points, spin-polarised): 13 min (1,728-point k-mesh for the non-self-consistent bands) and 31 min (5,832-point k-mesh for the non-self-consistent bands) on 8 vCPUs (Intel Xeon).", "Together these used 6.2 vCPU-hours."]}}